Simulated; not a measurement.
{"formula": "Bi4V2O11", "space_group": "Cm", "property": "point defect", "of": {"defect": "O vacancy", "site": ["O", "2a", 0.9185, 0, 0.7546]}, "method": {"name": "HSE06 supercell at one k-point, with the atoms held where r²SCAN left them after a search in PBEsol, and corrected for its size", "program": "VASP 6.6.1, with our DFT code for the band gap and the permittivities, and pydefect 0.10.1 for the correction", "known_error": "Seven anion vacancies' levels were 0.5 eV from measured ones on average."}, "notes": ["The remaining notes are on the crystal's structure and ground state.", "With spin–orbit coupling a gap in r²SCAN is usually too narrow, so it needn't be nearer the real one than the gap without."], "caution": "Some of these results are doubtful; see the notes after them.", "values": {"stable_charges": null, "transition_levels": null}, "structure": {"cell": {"a": 5.68, "b": 15.153, "c": 5.63, "beta": 92.21}, "sites": [["Bi", "4b", 0, 0.1612, 0], ["Bi", "4b", 0.0706, 0.3238, 0.4774], ["V", "2a", 0.0725, 0, 0.5125], ["V", "2a", 0.502, 0, 0.9422], ["O", "2a", 0.2795, 0, 0.119], ["O", "2a", 0.3731, 0, 0.6435], ["O", "2a", 0.9185, 0, 0.7546], ["O", "4b", 0.132, 0.3988, -0.0022], ["O", "4b", 0.3007, 0.2471, 0.2246], ["O", "4b", 0.3202, 0.2501, 0.7071], ["O", "4b", 0.4914, 0.4023, 0.3817]], "relaxed_in": "r²SCAN", "starting_structure": "a calculated one from the Alexandria database"}, "ground_state": {"method": "r²SCAN", "program": "our DFT code", "energy_above_hull_meV_per_atom": 17, "magnetic_order": "none"}, "notes_on_the_results": {"notes": ["The perfect crystal gains by a distortion that a defect or a carrier set off in another calculation, so it is probably unstable at 0 K, and these numbers are for the undistorted form.", "Charges from +2 to 0 were calculated, in a supercell of 68 atoms whose images lie 9.9 Å apart. There, at one mean-value k-point, away from Γ, VASP relaxed seven defect structures with PBEsol, and then, with r²SCAN, the best at each charge that the defect held. A relaxation stops, often at its first step in the second functional, once it is predicted to gain under 4 meV more in the first or 8 meV in the second, and that gain is counted. One that runs out of steps may have up to 50 meV left. The size correction (after Kumagai and Oba) uses a static permittivity of 29 to 44 by axis. Of three sites it is on the one that is lowest at a charge of +2, by 0.21 and 1.11 eV in PBEsol. Its other charges were started only there, and on another site its levels may differ. Of the seven sites that O has, only three were calculated.", "VASP then ran HSE06 on four of the defect's structures and on the perfect cell, with the atoms held. Those are the states that were stable in r²SCAN or might become so, and the hybrid hasn't tested any other charge. The valence-band top is the perfect cell's highest level, moved by r²SCAN's step from its k-point to the true top, and the gap of 3.7 eV is HSE06's by our DFT code. These values leave out spin–orbit coupling, which narrows the ground state's gap by 0.18 eV.", "Its levels in HSE06 aren't settled, since not every run finished soundly.", "Counting from the valence-band top, the study from r²SCAN's energies, in the same gap, has (+2/+1) at 2.14 eV; (+1/0) not settled. That study's energy at a charge of +1 isn't plain r²SCAN's, whose self-interaction tends to spread a carrier. The trapped electron's energy is taken from its orbital, as calculated in the same structure without that carrier.", "These further numbers aren't settled. By HSE06's own states, at +2 and +1, (+2/+1) lies 1.82 eV above the valence-band top.", "The remaining notes are on the crystal's structure and ground state.", "The crystal's relaxation moved far from the starting structure.", "Such an estimate is often off by about 10 meV per atom. The estimate rests on a structure that a learned potential relaxed, and DFT didn't.", "Another structure of this formula, one from the Materials Project in space group P2_1/c, lies 11 meV per atom below the crystal.", "Without spin–orbit coupling, a wide gap in r²SCAN of an oxide of Bi is typically within about 10% of the measured edge of absorption."]}, "run_times": {"this_property": ["Our DFT code, r²SCAN single point (17 atoms, 36 k-points): 12 s on 4 vCPUs (AMD EPYC).", "Our DFT code, HSE06 single point with band energies (17 atoms, 36 k-points, bands at 4 k-points): 94 s on 16 vCPUs (AMD EPYC).", "Our DFT code, r²SCAN single point with band energies (17 atoms, 90 k-points, bands at 4 k-points): 34 s on 4 vCPUs (AMD EPYC).", "Our DFT code, r²SCAN DFPT Γ-point phonons, permittivity and Born charges with their ground state (17 atoms, 75 k-points, further k-points of its own for the field's response): 86 s on 16 vCPUs (AMD EPYC).", "pydefect, finite-size charge corrections, 15 runs: 2 to 5 s each on 4 vCPUs, summing to 46 s.", "Its runs, timed or not, include those on the perfect crystal, and the semilocal search for the defect's structures."]}}